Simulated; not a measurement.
{"formula": "LaCuGa5", "space_group": "P4/mmm", "property": "Bader charges", "method": {"name": "r²SCAN, with Bader's analysis of the density", "program": "our DFT code", "known_error": "In our tests on over 100 crystals, our DFT code's and VASP's mean charges of an element differed by 0.01 e in the median, and by about 0.3 e at most, in perchlorates, where our DFT code's match a calculation with all the electrons."}, "notes": ["Sites are numbered by element in the order of the structure's list, and are given only where an element's atoms differ by 0.05 e or more.", "A Bader charge is not an oxidation state: in a salt it's usually smaller, and in an alloy it also counts how the atoms share the space.", "Our own script averages the atoms' charges, and gives any maximum of the density on a bond between two like atoms of a non-metal or metalloid to those atoms.", "Electrons between the atoms, as in an electride, count as an atom's unless the density has a maximum there."], "structure": {"cell": {"a": 4.409, "c": 6.98}, "sites": [["La", "1a", 0, 0, 0], ["Cu", "1b", 0, 0, 0.5], ["Ga", "1c", 0.5, 0.5, 0], ["Ga", "4i", 0, 0.5, 0.3121]], "relaxed_in": "r²SCAN", "starting_structure": "a calculated one from the Alexandria database"}, "values": {"mean_charges_e": {"La": 1.25, "Cu": -0.38, "Ga": -0.17}, "charges_of_unlike_sites_e": {"Ga1": -0.36, "Ga2": -0.13}, "mean_basin_volumes_Å3": {"La": 20.9, "Cu": 14.8, "Ga": 20.0}}, "ground_state": {"method": "r²SCAN", "program": "our DFT code", "energy_above_hull_meV_per_atom": 160, "magnetic_order": "none"}, "run_times": {"this_property": ["Our DFT code, r²SCAN single point with Bader charges (7 atoms, 640 k-points): 29 s on 4 vCPUs (Intel Xeon)."]}}